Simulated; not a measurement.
{"formula": "MgIrGa3", "space_group": "P2_1/m", "property": "relaxed structure and formation energy", "method": {"name": "r²SCAN", "program": "dft", "known_error": "On alloys and other crystals with few anions or none in our tests, it missed measured formation enthalpies by 0.05 eV per atom and volumes by 1.5% on average. Its competing phases and elements may have used any of our builds. Put on one zero, their energies agreed within 0.13 meV per atom in nine of ten, but about one magnetic run in fifty ended in another state."}, "notes": ["A learned potential took the relaxation's first steps, and DFT finished it. No distortion of lower symmetry was looked for, except any that an order of spins or orbitals brings, so the crystal may be unstable against one.", "The values with spin–orbit coupling rest on a further run, with no atom moved. All the others leave it out.", "The hull is built from a list of measured and predicted phases of these elements, in the same method. Most of those were relaxed by a learned potential and then loosely by DFT, which in a few left the potential's cell as it was.", "In our tests the cohesive energies of 22 transition metals missed by 0.4 eV per atom on average, and a compound carries its elements' errors in proportion.", "The states at the Fermi level are averaged over about 0.1 eV.", "A label such as Ga1 counts that element's sites, in the structure's order.", "The formation energy is relative to hcp Mg, fcc Ir and α-Ga.", "Our list of phases has no other structure of this formula, so none was compared."], "values": {"formation_energy_eV_per_atom": -0.334, "energy_above_hull_meV_per_atom": 107, "cohesive_energy_eV_per_atom": 3.8, "band_gap_eV": 0.0, "states_at_fermi_level_per_eV_per_atom": 0.26, "unenhanced_sommerfeld_coefficient_mJ_per_K2_per_mol_of_atoms": 0.62, "density_g_per_cm3": 8.38, "volume_Å3_per_atom": 16.88, "magnetic_order": "none", "formation_energy_with_spin_orbit_eV_per_atom": -0.325, "band_gap_with_spin_orbit_eV": 0.0, "states_at_fermi_level_with_spin_orbit_per_eV_per_atom": 0.27, "dimensions_of_bonding": 3, "is_polar": false, "nearest_neighbours_Å": {"Ir–Ga": 2.51, "Mg–Ir": 2.75}, "neighbours": {"Mg": "2 Ir at 2.75 Å, 7 Ga at 3.00 to 3.09 Å and 4 Mg (2 at 3.38 and 2 at 3.40 Å)", "Ir": "7 Ga at 2.51 to 2.60 Å and 2 Mg at 2.75 Å", "Ga1": "1 Ir at 2.51 Å, 7 Ga at 2.63 to 2.91 Å and 2 Mg at 3.02 Å", "Ga2": "3 Ir (2 at 2.55 and 1 at 2.60 Å), 5 Ga (1 at 2.63, 2 at 2.72 and 2 at 2.91 Å) and 2 Mg at 3.04 Å", "Ga3": "3 Ir (1 at 2.57 and 2 at 2.60 Å), 4 Ga (2 at 2.80 and 2 at 2.87 Å) and 3 Mg (2 at 3.00 and 1 at 3.09 Å)"}, "shortest_distances_of_other_pairs_Å": {"Ir–Ir": 3.4}, "lowest_mixture_of_other_formulas": [{"formula": "MgIrGa2", "space_group": "P2_1/c", "share_of_atoms": 0.663, "formation_energy_eV_per_atom": -0.549, "structure_is_by_analogy": true}, {"formula": "Ir3Ga16", "space_group": "Ccce", "share_of_atoms": 0.217, "formation_energy_eV_per_atom": -0.278, "structure_is_by_analogy": true}, {"formula": "Mg2Ga5", "space_group": "I4/mmm", "share_of_atoms": 0.12, "formation_energy_eV_per_atom": -0.137, "structure_is_from": "the Materials Project"}], "energy_above_that_mixture_meV_per_atom": 107}, "structure": {"cell": {"a": 6.558, "b": 3.396, "c": 7.965, "beta": 107.94}, "sites": [["Mg", "2e", 0.1717, 0.25, 0.1687], ["Ir", "2e", 0.4813, 0.25, 0.7475], ["Ga", "2e", 0.0795, 0.25, 0.6515], ["Ga", "2e", 0.6624, 0.25, 0.5001], ["Ga", "2e", 0.6795, 0.25, 0.0808]], "relaxed_in": "r²SCAN", "before_relaxation": {"source": "a calculated one from the Alexandria database", "space_group": "P2_1/m", "cell": {"a": 6.55, "b": 3.675, "c": 7.722, "beta": 106.88}, "sites": [["Mg", "2e", 0.1837, 0.25, 0.1726], ["Ir", "2e", 0.4793, 0.25, 0.7494], ["Ga", "2e", 0.0762, 0.25, 0.6481], ["Ga", "2e", 0.6571, 0.25, 0.4908], ["Ga", "2e", 0.6828, 0.25, 0.0869]]}}, "notes_on_the_results": {"notes": ["No lower state came from starting with parallel or opposed spins.", "Its electrons could fill whole bands, but these overlap the next by at least 1.74 eV."]}, "run_times": {"relaxation_and_ground_state": ["The learned potential PET-MAD, first guess at the structure, which DFT may not use (10 atoms): 10 s on 4 vCPUs (Intel Xeon).", "r²SCAN single point, 4 runs (10 atoms): from 17 s (240 k-points, light settings) to 28 s (48 k-points, spin-polarised) on 4 vCPUs (Intel Xeon), summing to 93 s.", "r²SCAN single point, 8 runs: from 8 s (10 atoms, 192 k-points, spin-polarised, light settings) to 34 s (20 atoms, 120 k-points, spin-polarised, light settings) on 16 vCPUs, summing to 2.1 min.", "r²SCAN relaxation, 2 runs (10 atoms, 240 k-points): 8 s (2 steps) and 17 s (8 steps) on 16 vCPUs (AMD EPYC).", "r²SCAN single point with band energies (10 atoms, 280 k-points, bands at 378 k-points): 14 s on 16 vCPUs (AMD EPYC).", "r²SCAN single point with density of states (10 atoms, 120 k-points, 960-point k-mesh for the density of states): 7 s on 16 vCPUs (AMD EPYC).", "r²SCAN+SOC single point with density of states (10 atoms, 120 k-points, 960-point k-mesh for the density of states): 36 s on 16 vCPUs (AMD EPYC).", "Together these used 62 vCPU-minutes."]}}